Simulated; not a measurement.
{"formula": "LaBr3", "space_group": "P6_3/m", "property": "relaxed structure and ground state", "method": {"name": "optB88-vdW", "program": "VASP 6.6.1", "in_general": "The crystal is relaxed with density functional theory in VASP, a plane-wave PAW code, using optB88-vdW, a nonlocal van der Waals functional, with spin. DFT starts from a learned potential's guess (PET-MAD or PET-OMat) where that lies near the starting structure, and from the starting structure too where the guess goes far. A few collinear magnetic orders are tried wherever a moment survives, and the relaxation keeps the starting symmetry unless such an order lowers it. All this is at 0 K, for perfectly ordered crystals, without zero-point energy, spin–orbit coupling or a Hubbard U. VASP gives the energies, forces and stresses, and our own optimiser moves the atoms and the cell, with the stress corrected for the finite cutoff."}, "structure": {"cell": {"a": 7.968, "c": 4.532}, "sites": [["La", "2c", "1/3", "2/3", 0.25], ["Br", "6h", 0.3824, 0.0854, 0.25]], "relaxed_in": "optB88-vdW", "starting_structure": "a measured one from the Crystallography Open Database", "before_relaxation": {"space_group": "P6_3/m", "cell": {"a": 7.965, "c": 4.512}, "sites": [["La", "2c", "1/3", "2/3", 0.25], ["Br", "6h", 0.3851, 0.0863, 0.25]]}}, "values": {"volume_Å3_per_atom": 31.15, "density_g_per_cm3": 5.05, "formation_energy_eV_per_atom": -2.104, "band_gap_eV": 2.91, "least_direct_gap_eV": 2.96, "magnetic_order": "none"}, "measured": ["Measured at an unlisted temperature: a = 7.965 Å and c = 4.512 Å (Krämer et al., Zeitschrift für anorganische und allgemeine Chemie 575, 61, 1989; COD 1540318). The relaxed volume is 0.5% larger. In the measured cell, the relaxed fractional coordinates put every atom within 0.02 Å of its measured place."], "notes_on_the_results": {"notes": ["Relaxed LaBr₃: space group P6_3/m, 8 atoms in the primitive cell, 31.15 Å³ per atom, 5.05 g/cm³", "Neighbours: La has 9 Br (6 at 3.11 and 3 at 3.16 Å) [LaBr₉ tricapped trigonal prism]. Br has 3 La (2 at 3.11 and 1 at 3.16 Å).", "Formation energy: −2.104 eV per atom, from double hcp La (space group P6_3/mmc) and solid Br₂ (space group Cmce).", "Magnetism: no moments survive from a start with parallel spins.", "Band gap (optB88-vdW): 2.91 eV, indirect, from Γ to A. The least direct gap is 2.96 eV, at Γ."]}, "run_times": {"this_calculation": ["VASP, optB88-vdW single point, 2 runs (8 atoms): 36 s (112 k-points) and 44 s (36 k-points, spin-polarised, light settings) on 16 vCPUs (AMD EPYC).", "The learned potential PET-OMat, finite-difference Hessian to precondition DFT's relaxation (8 atoms): 8 s on 4 vCPUs (AMD EPYC).", "VASP, optB88-vdW relaxation (8 atoms, 36 k-points, 4 steps): 2.0 min on 16 vCPUs (Intel Xeon).", "VASP, optB88-vdW single point with band energies (8 atoms, 45 k-points, bands at 69 k-points): 66 s on 16 vCPUs (AMD EPYC).", "Together these used 71 vCPU-minutes."]}}